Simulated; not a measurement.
{"material": "Si₀.₂₁₈₇₅Ge₀.₇₁₈₇₅Sn₀.₀₆₂₅/Ge on Ge(001)", "family": "junctions of silicon, germanium and tin", "design": {"substrate": "Ge", "face": "001", "first": "Si0.21875Ge0.71875Sn0.0625", "second": "Ge"}, "junction": "Si₀.₂₁₈₇₅Ge₀.₇₁₈₇₅Sn₀.₀₆₂₅/Ge on Ge(001)", "substrate": "Ge", "face": "001", "method": "VASP. Each layer is strained to the substrate's lattice and relaxed in r²SCAN+rVV10. Its band edges are HSE06's, plus the shift that spin–orbit coupling gives the valence edge in r²SCAN. A superlattice of the two, relaxed in r²SCAN, lines them up. An alloy's conduction edge is the centre of its lowest unfolded valley. Its valence edge comes from the centre of its cell's three top levels, split again by the standard three-band formula, with its parents' calculated splitting under this strain and the cell's own strength of spin–orbit coupling.", "check_against_measurements": {"summary": "Against 19 measured junctions on (001), the barrier for holes missed by 0.10 eV on average, which passed narrowly. Most were measured by only one laboratory each, 17 have pure silicon as one side, and only three differ in tin, by up to 10%. The four barriers for electrons all join silicon to alloys with at most 35% germanium, so those in germanium-rich or tin alloys are unchecked, as are junctions of germanium with its tin alloys, the (110) face and the gaps.", "properties": {"barrier for holes": {"bar": "met", "least_change_taken_as_resolved": "0.2 eV"}, "barrier for electrons": {"bar": "missed, with only four measured junctions against the six needed, though those were 0.05 eV off on average", "least_change_taken_as_resolved": "0.2 eV"}}}, "limits": "The atoms are at rest and the interfaces abrupt. Each layer is taken as coherent and uniform, whether or not it could be grown so. This method's gaps are mostly too small, by up to about 0.3 eV in cubic III–V compounds, 0.5 in cubic II–VI ones and 0.9 in ZnO, so it can close a narrow gap that is really open. Against the centre of the top levels in cells of 256 atoms, in r²SCAN without spin–orbit coupling, an alloy's valence edge was mostly within 0.04 eV, but up to 0.12 too low in alloys of very unlike anions, whose highest, partly localised level lay up to 0.18 above it. The small cell also mixes the valleys, so the conduction edge can lie 0.3 eV above the cell's lowest level, and is then uncertain by about 0.1.", "definition": "A barrier is the step in energy that a carrier meets in passing from the first layer into the second, as the mean of the superlattice's two interfaces. For electrons it is the second layer's conduction edge less the first's, and for holes the first layer's valence edge less the second's.", "barriers_eV": {"HSE06": {"electrons": -0.051, "holes": -0.084}, "HSE06 with spin–orbit coupling": {"electrons": -0.051, "holes": -0.088}}, "alignment_as_calculated": "of type I, with both carriers in the second layer, though its smaller barrier is near enough to zero for the method's error to change the type", "first_layer": {"material": "Si0.21875Ge0.71875Sn0.0625", "cell": "one special quasirandom structure of 32 atoms", "unstrained_a_by_Vegards_law_A": 5.658, "mean_strain_in_plane_percent": -0.14, "strain_along_growth_axis_percent": -0.01, "mean_tensile_stress_in_plane_GPa": -0.1, "mean_bond_lengths_A": {"Ge–Ge": 2.449, "Ge–Sn": 2.579, "Si–Ge": 2.413, "Si–Si": 2.366, "Si–Sn": 2.542}, "band_gap_eV": {"HSE06": 0.946, "HSE06 with spin–orbit coupling": 0.854}, "HSE06_valleys_above_conduction_edge_eV": {"L": [0.0, 0.03, 0.01, 0.04], "Δ": [0.04, 0.04, 0.01], "X": [0.14, 0.11, 0.1], "Γ": [0.37]}, "splitting_of_top_two_valence_bands_from_its_parents_under_this_strain_eV": 0.014, "small_cells_own_highest_level_above_the_valence_edge_eV": 0.019, "structure_before_relaxing": {"cell_A": [[7.99, 0.0, 0.0], [0.0, 7.99, 0.0], [0.0, 0.0, 11.331]], "symbols": ["Ge", "Ge", "Ge", "Si", "Ge", "Si", "Si", "Si", "Ge", "Ge", "Ge", "Sn", "Si", "Ge", "Ge", "Ge", "Ge", "Si", "Ge", "Ge", "Ge", "Si", "Ge", "Ge", "Ge", "Ge", "Ge", "Ge", "Ge", "Ge", "Sn", "Ge"], "positions_A": [[0.0, 0.0, 0.708], [1.998, 0.0, 2.125], [1.998, 1.998, 3.541], [0.0, 1.998, 4.957], [0.0, 0.0, 6.374], [1.998, 0.0, 7.79], [1.998, 1.998, 9.206], [0.0, 1.998, 10.623], [0.0, 3.995, 0.708], [1.998, 3.995, 2.125], [1.998, 5.993, 3.541], [0.0, 5.993, 4.957], [0.0, 3.995, 6.374], [1.998, 3.995, 7.79], [1.998, 5.993, 9.206], [0.0, 5.993, 10.623], [3.995, 0.0, 0.708], [5.993, 0.0, 2.125], [5.993, 1.998, 3.541], [3.995, 1.998, 4.957], [3.995, 0.0, 6.374], [5.993, 0.0, 7.79], [5.993, 1.998, 9.206], [3.995, 1.998, 10.623], [3.995, 3.995, 0.708], [5.993, 3.995, 2.125], [5.993, 5.993, 3.541], [3.995, 5.993, 4.957], [3.995, 3.995, 6.374], [5.993, 3.995, 7.79], [5.993, 5.993, 9.206], [3.995, 5.993, 10.623]]}, "structure_after_relaxing": {"cell_A": [[7.99, 0.0, 0.0], [0.0, 7.99, 0.0], [0.0, 0.0, 11.315]], "symbols": ["Ge", "Ge", "Ge", "Si", "Ge", "Si", "Si", "Si", "Ge", "Ge", "Ge", "Sn", "Si", "Ge", "Ge", "Ge", "Ge", "Si", "Ge", "Ge", "Ge", "Si", "Ge", "Ge", "Ge", "Ge", "Ge", "Ge", "Ge", "Ge", "Sn", "Ge"], "positions_A": [[-0.008, 0.046, 0.723], [2.002, 0.041, 2.125], [1.966, 1.996, 3.574], [0.013, 2.009, 4.962], [0.021, 0.136, 6.445], [2.002, 0.05, 7.827], [1.983, 1.969, 9.216], [0.024, 1.984, 10.581], [0.021, 3.949, 0.689], [2.005, 3.956, 2.123], [2.072, 5.996, 3.467], [-0.004, 5.983, 4.986], [0.016, 3.861, 6.394], [1.978, 3.943, 7.805], [1.986, 6.021, 9.176], [0.079, 6.004, 10.679], [4.005, 0.042, 0.729], [5.99, 0.029, 2.1], [6.023, 1.971, 3.549], [3.982, 1.987, 4.932], [3.976, 0.031, 6.398], [5.988, 0.111, 7.725], [6.009, 1.97, 9.208], [3.97, 1.988, 10.569], [3.975, 3.954, 0.694], [5.985, 3.97, 2.092], [5.918, 6.024, 3.44], [3.997, 6.009, 4.953], [3.981, 3.971, 6.344], [6.013, 3.876, 7.704], [6.001, 6.007, 9.156], [3.914, 6.0, 10.671]]}}, "second_layer": {"material": "Ge", "cell": "four atoms", "unstrained_a_by_Vegards_law_A": 5.65, "mean_strain_in_plane_percent": 0.0, "strain_along_growth_axis_percent": 0.0, "mean_tensile_stress_in_plane_GPa": -0.0, "mean_bond_lengths_A": {"Ge–Ge": 2.447}, "band_gap_eV": {"HSE06": 0.812, "HSE06 with spin–orbit coupling": 0.716}, "HSE06_valleys_above_conduction_edge_eV": {"L": [-0.0, -0.0, 0.0, 0.0], "Γ": [0.09], "Δ": [0.24, 0.24, 0.24], "X": [0.44, 0.44, 0.44]}, "r2SCAN_splitting_of_top_two_valence_bands_eV": 0.0, "structure_before_relaxing": {"cell_A": [[3.995, 0.0, 0.0], [0.0, 3.995, 0.0], [0.0, 0.0, 5.65]], "symbols": ["Ge", "Ge", "Ge", "Ge"], "positions_A": [[0.0, 0.0, 0.706], [1.998, 0.0, 2.119], [1.998, 1.998, 3.531], [0.0, 1.998, 4.944]]}, "structure_after_relaxing": {"cell_A": [[3.995, 0.0, 0.0], [0.0, 3.995, 0.0], [0.0, 0.0, 5.65]], "symbols": ["Ge", "Ge", "Ge", "Ge"], "positions_A": [[0.0, 0.0, 0.706], [1.998, 0.0, 2.119], [1.998, 1.998, 3.531], [0.0, 1.998, 4.944]]}}, "superlattice_before_relaxing": {"cell_A": [[7.99, 0.0, 0.0], [0.0, 7.99, 0.0], [0.0, 0.0, 33.922]], "symbols": ["Ge", "Ge", "Ge", "Si", "Ge", "Si", "Si", "Si", "Ge", "Ge", "Ge", "Sn", "Si", "Ge", "Ge", "Ge", "Ge", "Si", "Ge", "Ge", "Ge", "Si", "Ge", "Ge", "Ge", "Ge", "Ge", "Ge", "Ge", "Ge", "Sn", "Ge", "Ge", "Ge", "Ge", "Si", "Ge", "Ge", "Ge", "Sn", "Ge", "Si", "Ge", "Ge", "Ge", "Ge", "Ge", "Ge", "Ge", "Ge", "Ge", "Ge", "Ge", "Ge", "Ge", "Ge", "Ge", "Ge", "Ge", "Ge", "Ge", "Ge", "Ge", "Ge", "Ge", "Ge", "Ge", "Ge", "Ge", "Ge", "Ge", "Ge", "Ge", "Ge", "Ge", "Ge", "Ge", "Ge", "Ge", "Ge", "Ge", "Ge", "Ge", "Ge", "Ge", "Ge", "Ge", "Ge", "Ge", "Ge", "Ge", "Ge", "Ge", "Ge", "Ge", "Ge"], "positions_A": [[7.982, 0.046, 0.723], [2.002, 0.041, 2.125], [1.966, 1.996, 3.574], [0.013, 2.009, 4.962], [0.021, 0.136, 6.445], [2.002, 0.05, 7.827], [1.983, 1.969, 9.216], [0.024, 1.984, 10.581], [0.021, 3.949, 0.689], [2.005, 3.956, 2.123], [2.072, 5.996, 3.467], [7.987, 5.983, 4.986], [0.016, 3.861, 6.394], [1.978, 3.943, 7.805], [1.986, 6.021, 9.176], [0.079, 6.004, 10.679], [4.005, 0.042, 0.729], [5.99, 0.029, 2.1], [6.023, 1.971, 3.549], [3.982, 1.987, 4.932], [3.976, 0.031, 6.398], [5.988, 0.111, 7.725], [6.009, 1.97, 9.208], [3.97, 1.988, 10.569], [3.975, 3.954, 0.694], [5.985, 3.97, 2.092], [5.918, 6.024, 3.44], [3.997, 6.009, 4.953], [3.981, 3.971, 6.344], [6.013, 3.876, 7.704], [6.001, 6.007, 9.156], [3.914, 6.0, 10.671], [7.982, 0.046, 12.037], [2.002, 0.041, 13.44], [1.966, 1.996, 14.888], [0.013, 2.009, 16.277], [0.021, 3.949, 12.003], [2.005, 3.956, 13.438], [2.072, 5.996, 14.782], [7.987, 5.983, 16.3], [4.005, 0.042, 12.044], [5.99, 0.029, 13.415], [6.023, 1.971, 14.863], [3.982, 1.987, 16.246], [3.975, 3.954, 12.009], [5.985, 3.97, 13.407], [5.918, 6.024, 14.755], [3.997, 6.009, 16.268], [7.99, 7.99, 17.678], [1.998, 7.99, 19.091], [1.998, 1.998, 20.503], [7.99, 1.998, 21.916], [7.99, 7.99, 23.328], [1.998, 7.99, 24.741], [1.998, 1.998, 26.153], [7.99, 1.998, 27.566], [7.99, 7.99, 28.978], [1.998, 7.99, 30.391], [1.998, 1.998, 31.803], [7.99, 1.998, 33.216], [7.99, 3.995, 17.678], [1.998, 3.995, 19.091], [1.998, 5.993, 20.503], [7.99, 5.993, 21.916], [7.99, 3.995, 23.328], [1.998, 3.995, 24.741], [1.998, 5.993, 26.153], [7.99, 5.993, 27.566], [7.99, 3.995, 28.978], [1.998, 3.995, 30.391], [1.998, 5.993, 31.803], [7.99, 5.993, 33.216], [3.995, 7.99, 17.678], [5.993, 7.99, 19.091], [5.993, 1.998, 20.503], [3.995, 1.998, 21.916], [3.995, 7.99, 23.328], [5.993, 7.99, 24.741], [5.993, 1.998, 26.153], [3.995, 1.998, 27.566], [3.995, 7.99, 28.978], [5.993, 7.99, 30.391], [5.993, 1.998, 31.803], [3.995, 1.998, 33.216], [3.995, 3.995, 17.678], [5.993, 3.995, 19.091], [5.993, 5.993, 20.503], [3.995, 5.993, 21.916], [3.995, 3.995, 23.328], [5.993, 3.995, 24.741], [5.993, 5.993, 26.153], [3.995, 5.993, 27.566], [3.995, 3.995, 28.978], [5.993, 3.995, 30.391], [5.993, 5.993, 31.803], [3.995, 5.993, 33.216]]}, "superlattice_after_relaxing": {"cell_A": [[7.99, 0.0, 0.0], [0.0, 7.99, 0.0], [0.0, 0.0, 33.922]], "symbols": ["Ge", "Ge", "Ge", "Si", "Ge", "Si", "Si", "Si", "Ge", "Ge", "Ge", "Sn", "Si", "Ge", "Ge", "Ge", "Ge", "Si", "Ge", "Ge", "Ge", "Si", "Ge", "Ge", "Ge", "Ge", "Ge", "Ge", "Ge", "Ge", "Sn", "Ge", "Ge", "Ge", "Ge", "Si", "Ge", "Ge", "Ge", "Sn", "Ge", "Si", "Ge", "Ge", "Ge", "Ge", "Ge", "Ge", "Ge", "Ge", "Ge", "Ge", "Ge", "Ge", "Ge", "Ge", "Ge", "Ge", "Ge", "Ge", "Ge", "Ge", "Ge", "Ge", "Ge", "Ge", "Ge", "Ge", "Ge", "Ge", "Ge", "Ge", "Ge", "Ge", "Ge", "Ge", "Ge", "Ge", "Ge", "Ge", "Ge", "Ge", "Ge", "Ge", "Ge", "Ge", "Ge", "Ge", "Ge", "Ge", "Ge", "Ge", "Ge", "Ge", "Ge", "Ge"], "positions_A": [[7.955, -0.002, 0.736], [2.007, 0.016, 2.098], [1.965, 1.996, 3.531], [0.023, 2.009, 4.95], [0.026, 0.139, 6.437], [1.999, 0.051, 7.822], [1.979, 1.967, 9.204], [0.026, 1.98, 10.566], [-0.006, 4.006, 0.719], [2.014, 3.985, 2.103], [2.082, 6.0, 3.476], [7.99, 5.984, 4.985], [0.021, 3.857, 6.383], [1.975, 3.939, 7.799], [1.985, 6.02, 9.165], [0.082, 6.003, 10.672], [4.031, 0.034, 0.718], [5.984, 0.023, 2.125], [6.024, 1.97, 3.56], [3.971, 1.984, 4.919], [3.971, 0.038, 6.4], [5.991, 0.114, 7.715], [6.012, 1.968, 9.196], [3.968, 1.987, 10.548], [4.003, 3.97, 0.688], [5.977, 3.979, 2.127], [5.905, 6.028, 3.468], [3.991, 6.012, 4.974], [3.975, 3.964, 6.341], [6.016, 3.871, 7.69], [6.001, 6.005, 9.145], [3.91, 5.997, 10.66], [7.987, 0.05, 12.027], [2.007, 0.048, 13.436], [1.97, 1.994, 14.913], [-0.018, 1.99, 16.272], [0.026, 3.94, 11.984], [2.004, 3.937, 13.429], [2.074, 5.986, 14.75], [7.978, 5.993, 16.248], [4.0, 0.046, 12.023], [5.985, 0.031, 13.384], [6.02, 1.969, 14.834], [4.013, 1.993, 16.258], [3.97, 3.946, 11.992], [5.987, 3.961, 13.373], [5.918, 6.019, 14.702], [4.008, 5.995, 16.214], [7.983, 8.1, 17.731], [2.014, 8.011, 19.099], [2.027, 2.0, 20.53], [7.993, 1.998, 21.915], [7.993, 7.99, 23.329], [1.994, 7.986, 24.75], [1.997, 1.999, 26.157], [7.992, 2.001, 27.573], [7.992, 7.99, 28.982], [1.995, 7.99, 30.398], [1.987, 1.994, 31.812], [7.982, 1.998, 33.236], [7.975, 3.879, 17.722], [2.013, 3.973, 19.086], [1.991, 5.989, 20.485], [7.994, 5.992, 21.916], [7.992, 3.995, 23.331], [1.994, 4.001, 24.75], [1.994, 5.994, 26.164], [7.992, 5.994, 27.575], [7.995, 4.001, 28.988], [1.996, 4.002, 30.413], [2.002, 6.005, 31.83], [7.979, 6.001, 33.227], [4.002, 7.983, 17.662], [5.976, 8.009, 19.113], [5.963, 1.996, 20.544], [3.992, 1.998, 21.969], [3.993, 7.976, 23.345], [5.996, 7.986, 24.749], [5.993, 2.0, 26.159], [3.993, 2.001, 27.572], [3.994, 7.993, 28.985], [5.996, 7.991, 30.392], [6.004, 2.001, 31.795], [4.004, 1.994, 33.189], [4.01, 4.0, 17.654], [5.976, 3.974, 19.114], [5.999, 5.992, 20.501], [3.992, 5.991, 21.906], [3.994, 4.01, 23.346], [5.996, 4.001, 24.748], [5.996, 5.993, 26.165], [3.994, 5.994, 27.574], [3.991, 3.997, 28.989], [5.995, 4.001, 30.392], [5.989, 5.996, 31.807], [4.007, 6.004, 33.242]]}, "run_times": ["r²SCAN+rVV10 relaxation of a strained layer in VASP, 2 runs (4 to 32 atoms): 76 to 2,263 s each on 16 vCPUs (AMD EPYC, Intel Xeon).", "r²SCAN and HSE06 levels of a strained layer in VASP, 2 runs (4 to 32 atoms): 237 to 2,566 s each on 16 vCPUs (Intel Xeon).", "r²SCAN levels of a strained layer, without and with spin–orbit coupling, in VASP, 2 runs (4 to 32 atoms): 44 to 651 s each on 16 vCPUs (AMD EPYC).", "r²SCAN relaxation of the superlattice in VASP (96 atoms): 1,528 s on 60 vCPUs (AMD EPYC)."]}